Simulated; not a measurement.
{"formula": "Ba4Bi3O10", "space_group": "I4/mmm", "property": "Raman spectrum", "method": {"name": "harmonic modes at Γ, from force constants by perturbation theory in r²SCAN", "program": "The DFT code, with our own scripts for the modes and their symmetries", "known_error": "In our tests on 8 metals, half of 23 measured Raman lines were met within 2.1%, but three were 13 to 15% off."}, "notes": ["Only a few kinds of bond are examined in naming a mode's motion, so it may also stretch others.", "The lines' areas aren't calculated.", "The k-points can move a metal's low modes far: in our tests a denser mesh raised one by half in one metal, and made a large imaginary one real in another.", "Wavevectors q are in the reciprocal axes of the conventional cell.", "The vibrations are calculated without spin–orbit coupling, which can shift them with such heavy atoms."], "caution": "Some of these results are doubtful; see the notes after them.", "values": {"lines_allowed_by_symmetry": 14, "strongest_line_cm-1": null, "strongest_line_percent_of_area": null, "strongest_line_efficiency_1e-9_per_cm_per_sr": null, "total_efficiency_1e-9_per_cm_per_sr": null, "lines": [{"frequency_cm-1": 42, "symmetry": "Eg", "kinetic_energy_and_motion": "Ba 64%, Bi 31%"}, {"frequency_cm-1": 50, "symmetry": "Eg", "kinetic_energy_and_motion": "Ba 82%"}, {"frequency_cm-1": 76, "symmetry": "Eg", "kinetic_energy_and_motion": "Ba 42%, Bi 32%, O 26%"}, {"frequency_cm-1": 94, "symmetry": "A1g", "kinetic_energy_and_motion": "Ba 64%, Bi 30%"}, {"frequency_cm-1": 111, "symmetry": "A1g", "kinetic_energy_and_motion": "Bi 56%, Ba 37%"}, {"frequency_cm-1": 136, "symmetry": "A1g", "kinetic_energy_and_motion": "Ba 97%"}, {"frequency_cm-1": 171, "symmetry": "Eg", "kinetic_energy_and_motion": "O 84%"}, {"frequency_cm-1": 180, "symmetry": "Eg", "kinetic_energy_and_motion": "O 97%"}, {"frequency_cm-1": 196, "symmetry": "B1g", "kinetic_energy_and_motion": "O 100%"}, {"frequency_cm-1": 199, "symmetry": "Eg", "kinetic_energy_and_motion": "O 84%"}, {"frequency_cm-1": 298, "symmetry": "A1g", "kinetic_energy_and_motion": "O 90%"}, {"frequency_cm-1": 410, "symmetry": "A1g", "kinetic_energy_and_motion": "O 99%; stretches Bi–O"}, {"frequency_cm-1": 433, "symmetry": "Eg", "kinetic_energy_and_motion": "O 97%; stretches Bi–O"}, {"frequency_cm-1": 499, "symmetry": "A1g", "kinetic_energy_and_motion": "O 97%; stretches Bi–O"}], "optical_modes_by_where_symmetry_allows_them": {"Raman": "6A1g + B1g + 7Eg", "infrared": "7A2u + 9Eu", "neither Raman nor infrared": "2B2u"}}, "structure": {"cell": {"a": 4.373, "c": 30.909}, "sites": [["Ba", "4e", 0, 0, 0.296], ["Ba", "4e", 0, 0, 0.4306], ["Bi", "2a", 0, 0, 0], ["Bi", "4e", 0, 0, 0.1427], ["O", "4c", 0, 0.5, 0], ["O", "4e", 0, 0, 0.0706], ["O", "4e", 0, 0, 0.2138], ["O", "8g", 0, 0.5, 0.1414]], "relaxed_in": "r²SCAN", "starting_structure": "a calculated one from the Alexandria database"}, "ground_state": {"method": "r²SCAN", "program": "dft", "energy_above_hull_meV_per_atom": 22, "magnetic_order": "none"}, "notes_on_the_results": {"notes": ["In r²SCAN the crystal has no gap, so any laser would be in resonance.", "Its harmonic spectrum, by frozen waves, has a mode of 414i cm⁻¹ at q = (1/2, 1/2, 1/2), so the crystal may distort at 0 K, and all of this is for the undistorted structure.", "The remaining notes are on the crystal's structure and ground state.", "Another structure of this formula, one built by analogy with a form of Ba₄Sn₃O₁₀, in space group P-1, lies 22 meV per atom below the crystal.", "By the formula's charges, its Bi has a partly filled s shell, so in the real crystal those ions may split into two valences and open a gap. In our tests BaBiO₃, SrBiO₃ and BiO₂ were metals with one Bi site, but had gaps in lower forms with two."]}, "run_times": {"this_property": ["r²SCAN DFPT Γ-point phonons with their ground state (17 atoms, 288 k-points): 96 min on 16 vCPUs (Intel Xeon)."]}}